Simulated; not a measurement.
{"material": "Pb(001) on TiSi₂(111) (C54 structure)", "family": "metal films on silicides and a germanide", "design": {"metal": "Pb(001)", "substrate": "TiSi2(111)"}, "interface": "Pb(001) on TiSi₂(111) (C54 structure)", "metal_structure": "fcc", "model": "A clean film on a clean face, at 0 K. It is strained to a common cell with at least six of its atoms to a layer, and never to a smaller one or a multiple of that, even where the two lattices match, so it usually meets the face at many different sites. The work of adhesion is the work to part them, or twice the metal's surface energy if that is less. The contact angle follows from it by the Young–Dupré equation.", "method": "r²SCAN+rVV10 with PAW at 450 eV, in the DFT code. The learned potential PET-MAD searched for the face's reconstruction and the film's placing, and DFT relaxed the lowest that it found, with the ceramic's lower half held and the film's outer layers rigid. There is no dipole correction. Each material's crystal and surface energy, and an insulator's band edges, were calculated once beforehand, and aren't among this design's timed runs.", "check_against_measurements": {"summary": "No measurement of wetting was found for these crystals, so the values are unchecked. On insulating oxides and halides, the same method's changes were 0.73 J/m² off, against 0.84 for predicting none.", "properties": {}}, "work_of_adhesion_J_per_m2": 0.92, "work_to_part_J_per_m2": 0.92, "work_to_part_before_sides_relax_J_per_m2": 1.09, "work_to_part_by_PET_MAD_J_per_m2": 0.75, "contact_angle_degrees": 14, "metal_surface_energy_J_per_m2": 0.47, "ceramic_surface_energy_mean_of_both_faces_J_per_m2": 1.87, "first_layer_above_highest_ceramic_atom_angstrom": 2.18, "first_layer_to_nearest_ceramic_atom": {"Pb–Si": {"least_angstrom": 2.8, "mean_angstrom": 2.95}, "Pb–Ti": {"least_angstrom": 3.11, "mean_angstrom": 3.61}}, "in_the_top_angstrom_of_a_cell_of_the_bare_face": "2 Si and 1 Ti", "area_angstrom2": 112.3, "film_principal_strains": [0.0501, -0.0317], "angle_as_laid_between_film_shortest_in_plane_bond_and_face_shortest_repeat_degrees": 25.6, "k_mesh": [4, 2, 1], "crystals": ["TiSi₂ is indexed in Fddd, with a = 4.771 Å, b = 8.210 Å, c = 8.514 Å, as DFT relaxed it. It started from the Crystallography Open Database's entry 1532210, which PET-MAD relaxed first."], "structure_relaxed_by_PET_MAD": {"cell_angstrom": [[5.946, 4.73, 0.0], [-11.846, 9.46, 0.0], [0.0, 0.0, 31.116]], "elements": ["Si", "Si", "Si", "Si", "Si", "Si", "Si", "Si", "Si", "Si", "Ti", "Ti", "Ti", "Ti", "Ti", "Ti", "Ti", "Ti", "Ti", "Ti", "Si", "Si", "Si", "Si", "Si", "Si", "Si", "Si", "Si", "Si", "Si", "Si", "Si", "Si", "Si", "Si", "Si", "Si", "Si", "Si", "Ti", "Ti", "Ti", "Ti", "Ti", "Ti", "Ti", "Ti", "Ti", "Ti", "Si", "Si", "Si", "Si", "Si", "Si", "Si", "Si", "Si", "Si", "Si", "Si", "Si", "Si", "Si", "Si", "Si", "Si", "Si", "Si", "Ti", "Ti", "Ti", "Ti", "Ti", "Ti", "Ti", "Ti", "Ti", "Ti", "Si", "Si", "Si", "Si", "Si", "Si", "Si", "Si", "Si", "Si", "Pb", "Pb", "Pb", "Pb", "Pb", "Pb", "Pb", "Pb", "Pb", "Pb", "Pb", "Pb", "Pb", "Pb", "Pb", "Pb", "Pb", "Pb", "Pb", "Pb", "Pb", "Pb", "Pb", "Pb", "Pb", "Pb", "Pb", "Pb", "Pb", "Pb", "Pb", "Pb", "Pb", "Pb", "Pb", "Pb"], "positions_angstrom": [[-6.022, 12.101, 5.5], [-2.473, 7.371, 5.5], [-7.221, 7.371, 5.5], [1.076, 2.64, 5.5], [2.275, 7.371, 5.5], [-4.743, 10.174, 6.138], [-1.194, 5.444, 6.138], [-5.942, 5.444, 6.138], [-9.491, 10.174, 6.138], [3.554, 5.444, 6.138], [-9.532, 7.714, 6.47], [-0.037, 7.714, 6.47], [-4.785, 7.714, 6.47], [3.512, 2.984, 6.47], [-1.236, 2.984, 6.47], [-2.414, 9.668, 7.251], [1.135, 4.938, 7.251], [-3.612, 4.938, 7.251], [-7.162, 9.668, 7.251], [-0.063, 0.208, 7.251], [-5.956, 11.876, 7.841], [-2.407, 7.145, 7.841], [-7.155, 7.145, 7.841], [1.142, 2.415, 7.841], [2.341, 7.145, 7.841], [-9.512, 9.083, 8.609], [-0.017, 9.083, 8.609], [-4.764, 9.083, 8.609], [3.533, 4.353, 8.609], [-1.215, 4.353, 8.609], [-3.642, 11.29, 8.888], [-0.093, 6.56, 8.888], [-4.841, 6.56, 8.888], [-8.39, 11.29, 8.888], [-1.292, 1.83, 8.888], [-5.999, 13.252, 9.843], [-2.45, 8.522, 9.843], [-7.198, 8.522, 9.843], [1.099, 3.791, 9.843], [-3.648, 3.791, 9.843], [-5.969, 10.711, 10.164], [-2.42, 5.981, 10.164], [-7.168, 5.981, 10.164], [1.129, 1.25, 10.164], [2.328, 5.981, 10.164], [-9.555, 7.893, 11.078], [-0.057, 7.899, 11.079], [-4.807, 7.896, 11.087], [3.492, 3.163, 11.081], [-1.256, 3.164, 11.081], [-3.563, 10.081, 11.398], [-0.014, 5.355, 11.399], [-4.763, 5.352, 11.399], [-8.317, 10.08, 11.397], [4.728, 5.354, 11.398], [-5.946, 12.053, 12.368], [-2.384, 7.323, 12.375], [-7.135, 7.321, 12.381], [1.16, 2.589, 12.369], [2.36, 7.322, 12.376], [-6.025, 9.554, 12.626], [-2.475, 4.827, 12.614], [-1.27, 9.551, 12.629], [-10.771, 9.546, 12.616], [2.268, 4.827, 12.612], [-3.636, 11.462, 13.383], [-0.065, 6.735, 13.403], [-4.816, 6.72, 13.399], [-8.374, 11.442, 13.404], [-1.274, 1.992, 13.416], [-8.353, 8.936, 14.015], [-4.793, 4.214, 14.008], [-3.604, 8.952, 13.994], [4.691, 4.207, 13.992], [-0.066, 4.22, 13.961], [-6.001, 10.858, 14.797], [-2.393, 6.118, 14.79], [-7.163, 6.114, 14.813], [1.112, 1.39, 14.78], [2.341, 6.112, 14.804], [-4.832, 13.11, 15.095], [-1.282, 8.374, 15.079], [-6.011, 8.38, 15.095], [2.237, 3.65, 15.028], [-2.456, 3.641, 15.073], [-3.589, 11.142, 15.74], [0.029, 6.438, 15.787], [-4.723, 6.461, 15.781], [-8.364, 11.166, 15.781], [-1.199, 1.642, 15.794], [-2.696, 10.948, 18.378], [-3.997, 7.809, 18.219], [0.091, 9.289, 17.638], [-6.393, 12.511, 17.71], [-7.166, 9.224, 17.678], [-9.435, 14.136, 17.845], [-4.825, 15.614, 17.915], [-12.925, 15.596, 18.388], [-8.314, 17.289, 18.08], [-0.414, 11.827, 20.548], [-1.768, 8.568, 20.661], [-3.419, 5.4, 20.596], [-3.936, 13.413, 20.372], [-5.326, 10.331, 20.411], [-7.188, 14.849, 20.427], [-8.434, 11.705, 20.422], [-10.461, 16.372, 20.527], [-11.664, 13.158, 20.347], [-2.882, 10.946, 23.139], [-4.209, 7.792, 23.139], [0.411, 9.369, 23.139], [-6.175, 12.522, 23.139], [-7.502, 9.369, 23.139], [-9.468, 14.099, 23.139], [-4.849, 15.676, 23.139], [-12.762, 15.676, 23.139], [-8.142, 17.253, 23.139], [-0.572, 11.734, 25.616], [-1.899, 8.58, 25.616], [-3.225, 5.427, 25.616], [-3.866, 13.311, 25.616], [-5.192, 10.157, 25.616], [-7.159, 14.888, 25.616], [-8.485, 11.734, 25.616], [-10.452, 16.464, 25.616], [-11.778, 13.311, 25.616]]}, "structure_relaxed_by_DFT": {"cell_angstrom": [[5.946, 4.73, 0.0], [-11.846, 9.46, 0.0], [0.0, 0.0, 31.116]], "elements": ["Si", "Si", "Si", "Si", "Si", "Si", "Si", "Si", "Si", "Si", "Ti", "Ti", "Ti", "Ti", "Ti", "Ti", "Ti", "Ti", "Ti", "Ti", "Si", "Si", "Si", "Si", "Si", "Si", "Si", "Si", "Si", "Si", "Si", "Si", "Si", "Si", "Si", "Si", "Si", "Si", "Si", "Si", "Ti", "Ti", "Ti", "Ti", "Ti", "Ti", "Ti", "Ti", "Ti", "Ti", "Si", "Si", "Si", "Si", "Si", "Si", "Si", "Si", "Si", "Si", "Si", "Si", "Si", "Si", "Si", "Si", "Si", "Si", "Si", "Si", "Ti", "Ti", "Ti", "Ti", "Ti", "Ti", "Ti", "Ti", "Ti", "Ti", "Si", "Si", "Si", "Si", "Si", "Si", "Si", "Si", "Si", "Si", "Pb", "Pb", "Pb", "Pb", "Pb", "Pb", "Pb", "Pb", "Pb", "Pb", "Pb", "Pb", "Pb", "Pb", "Pb", "Pb", "Pb", "Pb", "Pb", "Pb", "Pb", "Pb", "Pb", "Pb", "Pb", "Pb", "Pb", "Pb", "Pb", "Pb", "Pb", "Pb", "Pb", "Pb", "Pb", "Pb"], "positions_angstrom": [[-6.022, 12.101, 5.5], [-2.473, 7.371, 5.5], [-7.221, 7.371, 5.5], [1.076, 2.64, 5.5], [2.275, 7.371, 5.5], [-4.743, 10.174, 6.138], [-1.194, 5.444, 6.138], [-5.942, 5.444, 6.138], [-9.491, 10.174, 6.138], [3.554, 5.444, 6.138], [-9.532, 7.714, 6.47], [-0.037, 7.714, 6.47], [-4.785, 7.714, 6.47], [3.512, 2.984, 6.47], [-1.236, 2.984, 6.47], [-2.414, 9.668, 7.251], [1.135, 4.938, 7.251], [-3.612, 4.938, 7.251], [-7.162, 9.668, 7.251], [-0.063, 0.208, 7.251], [-5.956, 11.876, 7.841], [-2.407, 7.145, 7.841], [-7.155, 7.145, 7.841], [1.142, 2.415, 7.841], [2.341, 7.145, 7.841], [-9.512, 9.083, 8.609], [-0.017, 9.083, 8.609], [-4.764, 9.083, 8.609], [3.533, 4.353, 8.609], [-1.215, 4.353, 8.609], [-3.642, 11.29, 8.888], [-0.093, 6.56, 8.888], [-4.841, 6.56, 8.888], [-8.39, 11.29, 8.888], [-1.292, 1.83, 8.888], [-5.999, 13.252, 9.843], [-2.45, 8.522, 9.843], [-7.198, 8.522, 9.843], [1.099, 3.791, 9.843], [-3.648, 3.791, 9.843], [-5.969, 10.711, 10.164], [-2.42, 5.981, 10.164], [-7.168, 5.981, 10.164], [1.129, 1.25, 10.164], [2.328, 5.981, 10.164], [-9.573, 7.894, 11.064], [-0.076, 7.9, 11.064], [-4.826, 7.9, 11.068], [3.472, 3.165, 11.068], [-1.276, 3.164, 11.069], [-3.577, 10.082, 11.398], [-0.029, 5.354, 11.398], [-4.777, 5.358, 11.397], [-8.331, 10.082, 11.401], [4.715, 5.355, 11.398], [-5.963, 12.06, 12.354], [-2.399, 7.331, 12.358], [-7.145, 7.326, 12.371], [1.143, 2.598, 12.356], [2.342, 7.331, 12.359], [-6.032, 9.544, 12.632], [-2.474, 4.805, 12.619], [-1.266, 9.537, 12.639], [-10.766, 9.532, 12.628], [2.27, 4.814, 12.618], [-3.634, 11.462, 13.393], [-0.078, 6.739, 13.402], [-4.815, 6.723, 13.41], [-8.367, 11.45, 13.419], [-1.272, 1.992, 13.422], [-8.374, 8.932, 14.01], [-4.815, 4.203, 13.995], [-3.622, 8.946, 13.992], [4.67, 4.204, 13.993], [-0.087, 4.218, 13.979], [-6.011, 10.861, 14.812], [-2.414, 6.119, 14.777], [-7.17, 6.119, 14.824], [1.101, 1.383, 14.795], [2.317, 6.111, 14.815], [-4.83, 13.113, 15.101], [-1.296, 8.377, 15.088], [-6.0, 8.374, 15.098], [2.249, 3.641, 15.022], [-2.471, 3.657, 15.09], [-3.572, 11.144, 15.739], [0.023, 6.446, 15.772], [-4.704, 6.44, 15.79], [-8.357, 11.16, 15.8], [-1.194, 1.676, 15.788], [-2.714, 10.96, 18.4], [-3.979, 7.841, 18.192], [0.053, 9.31, 17.599], [-6.376, 12.46, 17.771], [-7.169, 9.2, 17.677], [-9.355, 14.17, 17.83], [-4.759, 15.555, 17.904], [-12.894, 15.564, 18.361], [-8.388, 17.366, 18.078], [-0.38, 11.775, 20.503], [-1.753, 8.53, 20.625], [-3.366, 5.474, 20.588], [-4.042, 13.375, 20.458], [-5.421, 10.317, 20.392], [-7.165, 14.889, 20.39], [-8.477, 11.698, 20.418], [-10.457, 16.392, 20.518], [-11.593, 13.158, 20.272], [-2.878, 10.944, 23.035], [-4.204, 7.79, 23.035], [0.415, 9.367, 23.035], [-6.171, 12.52, 23.035], [-7.498, 9.367, 23.035], [-9.464, 14.097, 23.035], [-4.845, 15.674, 23.035], [-12.758, 15.674, 23.035], [-8.138, 17.251, 23.035], [-0.568, 11.732, 25.512], [-1.895, 8.579, 25.512], [-3.221, 5.425, 25.512], [-3.861, 13.309, 25.512], [-5.188, 10.155, 25.512], [-7.154, 14.886, 25.512], [-8.481, 11.732, 25.512], [-10.448, 16.462, 25.512], [-11.774, 13.309, 25.512]]}, "run_times": ["search of a film's placings with PET-MAD (126 atoms): 77 s on 16 vCPUs (AMD EPYC).", "r²SCAN+rVV10 relaxation of a slab, 5 runs (36 to 126 atoms): 26 to 476 s each on 16 vCPUs (AMD EPYC, Intel Xeon)."]}